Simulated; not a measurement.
{"defect": "one of the stack's own Si–Si bonds", "passivant": "H and F", "place": "1.9 Å into the Si from interface 1, Si(001) under SiO₂", "stack": "SiO₂ on Si(001) (model 2)", "series": ["the passivants of one bond (at Si5–Si120, one of the stack's own Si–Si bonds) in a stack of SiO₂ on Si(001) (model 2), by the passivant"], "model": "The clean cell has 257 atoms and is 12.2 × 12.2 Å in the plane. It repeats 18 Å of Si and 12 Å of amorphous SiO₂, with no vacuum. In the plane the Si has r²SCAN's lattice constant (a = 5.444 Å). The film is one small, fully bonded network of about 2.2 g/cm³, which stands in for the glass. The channel's atoms with one, two and three bonds to O number 5, 4 and 3 at interface 1, and 3, 4 and 5 at interface 2. The cell is one of 48 networks that were annealed by switching bonds under a model of springs, with six H atoms on chosen sorts of site. The learned potential PET-MAD relaxed the lowest, and r²SCAN chose among eight for a low energy, a clean gap, a small field in the channel and a usual density. The cell was aged until 47 anneals and pushes with PET-MAD proposed nothing that r²SCAN put 0.01 eV lower. r²SCAN then relaxed its atoms and its period. A real interface has many local structures, and this is only one.", "method": "Plane-wave PAW DFT in our DFT code, with waves that fade out about a cutoff of 510 eV and end at 561, the one k-point (¼, ¼, ¼) and 0.01 eV of Gaussian smearing. The meta-GGA r²SCAN and the screened hybrid HSE06 each relaxed all the atoms, at a fixed lattice. The learned potential PET-MAD, which knows no charge, relaxed 44 starts of the bare defect and 54 with the passivant, and proposed their forms. Rough neutral single points, and then the relaxed states' orbitals, suggested which charges could be stable with the Fermi level between about -1.6 and 2.7 eV on HSE06's scale below. No charge past ±4 was tried, nor past ±2 in a cell that differs from the clean one only by an O atom or an added H. r²SCAN relaxed the likeliest forms, and any that were built by rule, with the charge +2, +1 or 0 when bare and 0 with the passivant. In each charge that the bare defect or the passivated one held, it also relaxed any new form among the lowest two that another learned potential found from those forms and 32 or more distortions. For the bare and the passivated defect that search had two rounds, whose starts and forms are counted together, repeats included. The second had more and other distortions, and handed up to twice as many forms to r²SCAN. HSE06 relaxed the lowest of them, and further starts. Each charge's lowest state was then solved again with a free spin and a search for lower electronic states. A charge counts only if it stays at the defect, and its periodic images are removed by this study's own solution of Komsa and Pasquarello's model for layered dielectrics. The single points are only of the charges that HSE06 holds. So small a cell can't show a shallow level. A layer's band edges are calculated apart, in the same functional on a k-mesh, and lined up by the potential at its inner atoms. They are the bulk material's, and lack a thin layer's confinement, though a monolayer's are those of the lone sheet. A crystal's have r²SCAN's shift from spin–orbit coupling, which nothing else has, and a glass's lie in the tails of its bands. No energy has vibrations or temperature.", "known_errors": "Against 10 measured activation energies of H₂'s reaction with dangling bonds and of the H's loss, with zero-point terms, HSE06 was 0.35 eV off on average (16% of their size). That missed our marks, but beat predicting no change between like cases. The others' mean misses were: HISS 0.36 eV (17%), r²SCAN 0.39 eV (18%). At the Si and Ge of a channel, its barriers counted from H₂ in the gas were on average 0.33 eV too low (21%), and its energies to free an H atom 0.48 eV too high (18%). Some of the measured barriers count from H₂ dissolved in the oxide, which could move that first error by 0.1 eV (6%) either way. Those are all in Si, SiGe, SiC or SiO₂, and no other material's, passivant's or step's energy was checked. r²SCAN's anharmonic X–H stretches were on average 2.6% from 12 measured ones, some of them on free surfaces. That failed our check, as it did no better between like cases than predicting no change. Against 10 measured levels of dangling bonds at Si and SiC under SiO₂, HSE06 was 0.58 eV off on average (28% of the gap). That failed our check, as it did no better between like cases than predicting no change. On Si its +1/0 levels were on average 0.31 eV too low (28%), and its 0/−1 levels 0.13 eV too high (12%). On SiC those of a C adatom over a second-layer C, which may not be the measured centre, were 2.01 eV too high (62%). Against 46 measured levels of main-group defects in bulk crystals, placed in the middle of such stacks' channels, HSE06 gave a value for 43, and was 0.13 eV off on average (7% of the gap). That missed our marks, but beat predicting no change between like cases. Against 24 measured levels of transition metals placed likewise, HSE06 was 0.18 eV off on average (13% of the gap). That passed our check. Against 9 measured levels in insulators, which are less surely assigned, HSE06 gave a value for 7, and was 0.54 eV off on average (8% of the insulator's calculated gap), mostly too low. That missed our marks, but beat predicting no change between like cases. Against 36 measured valence offsets at insulators, HSE06 was 0.73 eV off on average (36% of their size), mostly too low. That missed our marks, but beat predicting no change between like cases. HSE06's isotropic hyperfine couplings were a median of 22% from 9 measured ones. That missed our marks, but beat predicting no change between like cases. This stack's HSE06 barrier for holes from Si into amorphous SiO₂, as a mean over its interfaces, is 0.73 eV (16%) under the median of 4 laboratories' measurements. This stack's HSE06 barrier for electrons from the valence edge of Si into amorphous SiO₂, as a mean over its interfaces, is 0.51 eV (12%) under the median of 2 laboratories' measurements. A 4×4 k-mesh moved r²SCAN's formation energies of seven defects by up to 0.03 eV (about 1%) in a stack on Si that is 12 Å wide, and a Si vacancy's by 0.18 eV (about 5%) in one of 11 Å. The search for forms had one round unless the method says two, and it can miss a lower one, above all in a glass. After one round, a harder search put some charge over 0.1 eV lower in r²SCAN in 18 of 70 random defects, by 0.55 eV on average (19% of those formation energies) and up to 1.3. After two, a third round did so in 8 of 50 others, by 0.47 eV on average (23% of those formation energies) and up to 1.0. A state with fewer than two unpaired electrons had our DFT code's light search for lower electronic states, and its standard one lowered none of 180 such states. In 139 defects, VASP's r²SCAN levels on the same structures differed by 0.02 eV on average (0.8% of the first layer's HSE06 gap). In 73 cases drawn at random, a wider search from another seed found a passivated form over 0.1 eV lower in r²SCAN for 21, by up to 3.44 eV (74% of its binding energy). In 69 cases, VASP's r²SCAN binding energy on the same structures differed by 0.03 eV on average (0.5%).", "notes": ["Bare: At a level outside the gap of Si, one of the two charges would in time give its carrier to those bands. It stays at the defect here, since this thin cell's gap is wider or its own atoms hold it.", "With the passivant: No other charge was run, as no form had an orbital at the defect that could take one in that range. This cell can't show a shallow level."], "conventions": "Edges, levels and orbitals count from each functional's own valence edge of Si, where that layer comes nearest to the bare defect. A built-in field makes that edge vary with depth, which moves any energy that changes the charge. A binding energy is what it takes to remove the passivant, and a reaction energy is negative where passivation gives energy off. An energy at an edge or at mid-gap has the Fermi level there in Si, and each defect in its lowest held charge. Atoms keep their numbers in the clean stack, added ones follow those, and z runs across the layers. Each near atom is at its periodic image nearest the defect, so a bond may cross the cell's edge. An IAO charge is an atom's charge in our DFT code's intrinsic atomic orbitals.", "band_edges_eV": {"HSE06": {"Si": {"valence": 0.0, "conduction": 1.13}, "amorphous SiO₂": {"valence": -3.76, "conduction": 3.71}}, "HISS": {"Si": {"valence": 0.0, "conduction": 1.41}, "amorphous SiO₂": {"valence": -4.24, "conduction": 4.3}}, "TASK": {"Si": {"valence": 0.0, "conduction": 1.0}, "amorphous SiO₂": {"valence": -3.48, "conduction": 5.02}}, "r²SCAN": {"Si": {"valence": 0.0, "conduction": 0.76}, "amorphous SiO₂": {"valence": -3.16, "conduction": 3.2}}, "G₀W₀ from HSE06, in the bulk crystal, on HSE06's scale, with no like correction to the defect's levels": {"known_error": "G₀W₀'s edges aren't shown to be better than the hybrids'. It has no vertex terms or vibrations, its gap of Si is 1.41 eV, or 26% over the 1.12 measured at room temperature, and a start from r²SCAN made seven crystals' gaps 6 to 15% narrower.", "Si": {"valence": -0.55, "conduction": 0.86}}}, "binding_energy_eV": {"against a free H atom and a free F atom": {"with both in charge 0": {"HSE06": 7.05, "HISS": 7.28, "r²SCAN": 7.41}, "at the valence edge": {"HSE06": 7.05, "HISS": 7.28, "r²SCAN": 7.41}, "at mid-gap": {"HSE06": 7.05, "HISS": 7.28, "r²SCAN": 7.41}, "at the conduction edge": {"HSE06": 7.05, "HISS": 7.28, "r²SCAN": 7.41}}}, "reaction_energy_at_mid-gap_eV": {"exchanging atoms with H₂ molecules and F₂ molecules": {"HSE06": -4.01, "HISS": -4.37, "r²SCAN": -4.22}, "from HF": {"HSE06": -1.11, "HISS": -1.33, "r²SCAN": -1.41}}, "effect on the gap of Si": {"bare, it is neutral across the gap; with the passivant, it is neutral across the gap": ["HSE06", "HISS", "r²SCAN"]}, "lowest_held_charges_as_the_Fermi_level_rises_through_that_gap": {"bare": {"HSE06": ["0"], "HISS": ["0"], "TASK": ["0"], "r²SCAN": ["0"]}, "passivated": {"HSE06": ["0"], "HISS": ["0"], "r²SCAN": ["0"]}}, "charge_transition_levels_eV": {"bare": {"+2/+1, which are never the lowest together in HSE06": {"HSE06": -0.16, "HISS": -0.09, "TASK": -0.33, "r²SCAN": -0.25}, "+2/0": {"HSE06": -0.75, "HISS": -0.71, "TASK": -1.04, "r²SCAN": -0.91}, "+1/0, which are never the lowest together in HSE06": {"HSE06": -1.34, "HISS": -1.33, "TASK": -1.75, "r²SCAN": -1.56}}, "passivated": "No deep level was found."}, "agreement_of_the_functionals": {"spread_of_the_binding_energy_at_mid-gap": "0.36 eV, or 5% of HSE06's binding energy", "all_give_the_reaction_with_the_elements_one_sign": true, "all_give_one_effect_on_the_gap": true}, "bare_at_mid-gap_in_HSE06": [{"charge": "0", "net_spin_moment_mu_B": 0, "atoms": [{"atom": "Si5", "bonds_angstrom": {"O226": 1.615, "O238": 1.634, "Si111": 2.421, "Si120": 2.438}, "bond_angles_degrees": [102.6, 102.8, 105.8, 113.6, 114.5, 116.0], "iao_charge": 1.03, "iao_charge_in_the_clean_stack": 1.03}, {"atom": "Si120", "bonds_angstrom": {"O256": 1.694, "Si109": 2.358, "Si107": 2.374, "Si5": 2.438}, "bond_angles_degrees": [92.4, 106.6, 107.1, 109.7, 112.1, 128.1], "iao_charge": 0.48, "iao_charge_in_the_clean_stack": 0.48}], "distances_across_the_defect_angstrom": {"Si5–Si120": 2.44}, "largest_move_of_a_host_atom_angstrom": {"within 5 Å": 0.01, "beyond": 0.0}, "included_correction_for_periodic_images_eV": 0.0}], "passivated_in_HSE06": [{"charge": "0", "net_spin_moment_mu_B": 0, "atoms": [{"atom": "H258", "bonds_angstrom": {"Si120": 1.465}, "iao_charge": -0.12}, {"atom": "F259", "bonds_angstrom": {"Si5": 1.61}, "iao_charge": -0.55}, {"atom": "Si5", "bonds_angstrom": {"O226": 1.588, "O238": 1.606, "F259": 1.61, "Si111": 2.36}, "bond_angles_degrees": [100.3, 104.3, 106.8, 107.3, 114.6, 121.2], "iao_charge": 1.5, "iao_charge_in_the_clean_stack": 1.03}, {"atom": "Si120", "bonds_angstrom": {"H258": 1.465, "O256": 1.661, "Si107": 2.373, "Si109": 2.379}, "bond_angles_degrees": [103.6, 108.3, 110.0, 110.9, 111.5, 112.2], "iao_charge": 0.68, "iao_charge_in_the_clean_stack": 0.48}], "distances_across_the_defect_angstrom": {"Si5–Si120": 3.86}, "new_bonds_angstrom": {"Si5–F259": 1.61, "Si120–H258": 1.46}, "broken_bonds_angstrom": {"Si5–Si120": 3.86}, "largest_move_of_a_host_atom_angstrom": {"within 5 Å": 1.22, "beyond": 0.2}, "included_correction_for_periodic_images_eV": 0.0, "near_atoms_angstrom": {"Si5": [1.19, 0.08, 0.41], "O238": [0.6, -1.33, -0.08], "H258": [-1.44, 0.28, -0.24], "O226": [0.11, 0.73, 1.38], "Si120": [-2.16, 0.06, -1.5], "F259": [2.41, -0.42, 1.33], "Si153": [-0.93, 1.59, 2.23], "Si111": [2.22, 1.35, -1.29], "Si128": [1.45, -2.68, -0.53], "O215": [-2.42, 0.95, 2.18], "Si109": [-1.09, -1.6, -2.82], "O211": [-1.01, 3.06, 1.58], "O256": [-3.67, -0.41, -1.0], "Si107": [-2.24, 2.12, -2.68], "Si127": [4.27, 1.28, -0.05], "O202": [2.4, 1.05, 3.61], "O254": [4.06, 1.66, 1.55], "Si168": [5.05, -0.99, -0.35], "Si1": [3.92, 1.39, 3.15], "O221": [3.78, -3.42, 1.61], "Si115": [-5.13, -0.88, -1.65], "Si122": [5.15, -2.62, 1.3], "O243": [5.01, 0.28, 3.62]}}], "hydrogen's_vibrations_in_r²SCAN": {"charge": "0", "stretches_with_only_that_bond's_atoms_moving_per_cm": [{"bond": "Si120–H258", "length_angstrom": 1.466, "with_H": {"harmonic": 2347, "anharmonic_fundamental": 2295}, "with_D": {"harmonic": 1688, "anharmonic_fundamental": 1662}}]}, "higher_forms_with_the_passivant": {"charge 0": {"r²SCAN": [{"eV_higher": 0.3, "net_spin_moment_mu_B": 0, "new_bonds_angstrom": {"Si5–H258": 1.49, "Si120–F259": 1.6}, "broken_bonds_angstrom": {"Si5–Si120": 4.05}}, {"eV_higher": 0.42, "net_spin_moment_mu_B": 0, "new_bonds_angstrom": {"Si5–H258": 1.5, "Si120–F259": 1.62}, "broken_bonds_angstrom": {"Si5–Si120": 3.18}}, {"eV_higher": 0.51, "net_spin_moment_mu_B": 0, "new_bonds_angstrom": {"Si5–F259": 1.63, "Si120–H258": 1.46}, "broken_bonds_angstrom": {"Si5–Si120": 3.47}}]}}, "run_times": ["r²SCAN relaxation in our DFT code, 15 runs (257 atoms): 52 to 332 s each on 16 vCPUs (AMD EPYC).", "search of the defect's forms with the learned potential PET-MAD, 4 runs (257 to 259 atoms): 235 to 450 s each on 16 vCPUs (AMD EPYC, Intel Xeon).", "r²SCAN single point with a search for lower states in our DFT code, 4 runs (257 atoms): 104 to 185 s each on 16 vCPUs (AMD EPYC).", "r²SCAN rough single points on the proposed forms in our DFT code, 6 runs (257 to 259 atoms): 37 to 94 s each on 16 vCPUs (AMD EPYC).", "relaxations with a learned potential, and not DFT, 8 runs (257 to 259 atoms): 5 to 14 s each on one shared H100.", "HSE06 relaxation in our DFT code, 2 runs (257 atoms): 20 to 22 s each on one H200.", "HSE06 single point with a search for lower states in our DFT code, 2 runs (257 atoms): 31 to 37 s each on one H200.", "HSE06 relaxation in our DFT code, 2 runs (257 atoms): 328 to 652 s each on 16 vCPUs (AMD EPYC).", "HSE06 single point with a search for lower states in our DFT code, 2 runs (257 atoms): 447 to 534 s each on 32 vCPUs (AMD EPYC).", "HISS single point with a search for lower states in our DFT code, 3 runs (257 atoms): 46 to 57 s each on one H200.", "HISS single point with a search for lower states in our DFT code, 2 runs (257 to 259 atoms): 50 to 55 s each on one H100.", "TASK single point with a search for lower states in our DFT code, 4 runs (257 atoms): 110 to 154 s each on 16 vCPUs (AMD EPYC).", "r²SCAN relaxation in our DFT code, 7 runs (259 atoms): 11 to 14 s each on one H100.", "r²SCAN single point with a search for lower states in our DFT code (259 atoms): 11 s on one H100.", "HSE06 relaxation in our DFT code (259 atoms): 16 s on one H100.", "HSE06 single point with a search for lower states in our DFT code (259 atoms): 35 s on one H100.", "r²SCAN displacements of hydrogen in our DFT code (259 atoms): 358 s on 16 vCPUs (AMD EPYC 9755)."]}